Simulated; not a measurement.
{"formula": "Ba2Pd2Ga", "space_group": "Immm", "property": "electric field gradients and quadrupole couplings", "method": {"name": "r²SCAN", "program": "our DFT code", "known_error": "In our tests on 74 crystals, 83 quadrupole couplings of various elements lay typically 10% from the measured ones, and within 25% four times in five, though small ones can be far off."}, "notes": ["The gradients are for atoms at rest. Vzz is the tensor's principal value of largest size. A coupling is the size of eQVzz/h, for the isotope's tabulated quadrupole moment Q (Stone, IAEA, INDC(NDS)-0833, 2021).", "The gradient at Pd is what is left of large parts that cancel. In our repeats of gradients over 0.3 × 10²¹ V/m² that passed our other checks, our DFT code's and VASP's sizes differed by over a quarter at 3 of 36 sites of Pd and 12 of 55 of Pt."], "caution": "Some of these results are doubtful; see the notes after them.", "values": {"sites": {"Ba": {"Vzz_1e21_V_per_m2": -10.8, "asymmetry": 0.31, "isotope": "137Ba", "quadrupole_coupling_size_MHz": 61.4, "highest_NQR_line_MHz": 31.2}, "Pd": {"Vzz_1e21_V_per_m2": 7.67, "asymmetry": 0.86, "isotope": "105Pd", "quadrupole_coupling_size_MHz": 122, "highest_NQR_line_MHz": 33.1}, "Ga": {"Vzz_1e21_V_per_m2": 4.19, "asymmetry": 0.4, "Vzz_axis": "along c", "isotope": "69Ga", "quadrupole_coupling_size_MHz": 17.3, "highest_NQR_line_MHz": 8.89}}}, "structure": {"cell": {"a": 4.416, "b": 5.97, "c": 10.209}, "sites": [["Ba", "4i", 0, 0, 0.3118], ["Pd", "4g", 0, 0.2335, 0], ["Ga", "2b", 0, 0.5, 0.5]], "relaxed_in": "r²SCAN", "starting_structure": "a calculated one from the Alexandria database"}, "ground_state": {"method": "r²SCAN", "program": "our DFT code", "energy_above_hull_meV_per_atom": 49, "magnetic_order": "none"}, "notes_on_the_results": {"notes": ["By Löwdin's projections, Ga's p orbital along the axis of Vzz holds 0.75 electrons, and the two across it 0.74 each on average. These counts move charge from anions to cations, so they compare only between sites with like neighbours, and to about 0.03 electron. In our tests an imbalance of under 0.2 electron followed the gradient poorly.", "At Ba and Pd, a coarser mesh of k-points may change the gradient by up to a quarter, or by 0.04 × 10²¹ V/m² where it is small.", "Where the asymmetry is near 1, Vzz's sign and axis say little.", "The remaining notes are on the crystal's structure and ground state.", "Another structure of this formula, one built by analogy with a form of Ca₂Pd₂Ga, in space group C2/c, lies 25 meV per atom below the crystal."]}, "run_times": {"this_property": ["Our DFT code, r²SCAN single point with electric field gradients (5 atoms, 3,072 k-points): 26 s on 16 vCPUs (Intel Xeon).", "Our DFT code, r²SCAN single point with electric field gradients (5 atoms, 1,536 k-points): 49 s on 4 vCPUs (Intel Xeon).", "Our DFT code, r²SCAN single point (5 atoms, 800 k-points): 40 s on 4 vCPUs (Intel Xeon).", "Together these used 13 vCPU-minutes."]}}